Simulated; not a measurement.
{"formula": "Ba4AgIn", "space_group": "P4/mmm", "property": "electric field gradients and quadrupole couplings", "method": {"name": "r²SCAN", "program": "dft", "known_error": "These runs use the DFT code's usual PAW data, as the ground state did."}, "notes": ["The gradients are for atoms at rest. Vzz is the tensor's principal value of largest size. A coupling is the size of eQVzz/h, for the isotope's tabulated quadrupole moment Q (Stone, IAEA, INDC(NDS)-0833, 2021). A site's number counts its element's sites in the structure's order.", "Spin–orbit coupling is left out, which can move the gradients at and beside In. In our tests it moved some heavy elements' by next to nothing, and Bi's in Bi₂Se₃ by over half.", "The gradients are those of the magnetic state, whose order, uneven filling of the orbitals or slight distortion can give a site a gradient or an asymmetry that the structure's symmetry forbids. Where it makes a site's atoms differ, the largest is given. An NQR line leaves out the hyperfine field of that order, which would split it.", "The remaining notes are on the crystal's structure and ground state.", "r²SCAN can give a metal moments that are too large, or that the real one lacks, and can choose the wrong order."], "caution": "The crystal's structure or ground state is in some doubt; see the notes after the results.", "values": {"sites": {"Ba1": {"Vzz_1e21_V_per_m2": -1.96, "asymmetry": 0.0, "isotope": "137Ba", "quadrupole_coupling_size_MHz": 11.2, "highest_NQR_line_MHz": 5.6}, "Ba2": {"Vzz_1e21_V_per_m2": 0.0}, "Ag": {"Vzz_1e21_V_per_m2": 1.75, "asymmetry": 0.0}, "In": {"Vzz_1e21_V_per_m2": -6.6, "asymmetry": 0.0, "Vzz_axis": "along c", "isotope": "115In", "quadrupole_coupling_size_MHz": 123, "highest_NQR_line_MHz": 20.5}}}, "structure": {"cell": {"a": 4.197, "c": 15.852}, "sites": [["Ba", "2g", 0, 0, 0.368], ["Ba", "2h", 0.5, 0.5, 0.1223], ["Ag", "1a", 0, 0, 0], ["In", "1d", 0.5, 0.5, 0.5]], "relaxed_in": "r²SCAN", "starting_structure": "a calculated one from the Alexandria database"}, "ground_state": {"method": "r²SCAN", "program": "dft", "energy_above_hull_meV_per_atom": 38, "magnetic_order": "ferromagnetic", "kind_of_order_is_decided_in_this_method": false}, "notes_on_the_results": {"notes": ["By Löwdin's projections in the DFT code, In's p orbital along the axis of Vzz holds 0.84 electrons, and the two across it 0.65 each on average. These counts move charge from anions to cations, so they compare only between sites with like neighbours, and to about 0.03 electron. In our tests an imbalance of under 0.2 electron followed the gradient poorly.", "At Ba2, Vzz is under 0.005 in size, and is counted as zero.", "At Ba1 and Ag, a coarser mesh of k-points may change the gradient by up to a quarter, or by 0.04 × 10²¹ V/m² where it is small.", "The remaining notes are on the crystal's structure and ground state.", "The magnetic order is undecided, since the lowest states are too close to rank with confidence."]}, "run_times": {"this_property": ["r²SCAN single point with electric field gradients (6 atoms, 1,452 k-points, spin-polarised): 4.3 min on 4 vCPUs (Intel Xeon).", "r²SCAN single point with electric field gradients on a coarser k-mesh as a check (6 atoms, 676 k-points, spin-polarised): 2.4 min on 4 vCPUs (Intel Xeon).", "r²SCAN single point (6 atoms, 324 k-points, spin-polarised): 94 s on 4 vCPUs (AMD EPYC).", "Together these used 33 vCPU-minutes."]}}